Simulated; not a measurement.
{"property": "capture of carriers at a defect's level", "host": "wurtzite GaN", "formula": "GaN", "space_group": "P6_3mc", "defect": "Si on a site of Ga next to an interstitial F", "symbol": "Si_Ga–F_i", "level": "(+2/+1)", "series": ["Capture at the levels of Si_Ga–F_i in wurtzite GaN", "Capture at the (+2/+1) level of Si_Ga in wurtzite GaN, alone and with a neighbouring defect", "Capture at the (+2/+1) level of F_i in wurtzite GaN, alone and with a neighbouring defect"], "method": "Every value is calculated by DFT, and not measured, in our plane-wave PAW DFT code. Each is under its method's name: the screened hybrid HSE06; DD-r²SCAN, which is r²SCAN with a share of 1/ε∞ = 0.184 of unscreened exact exchange; the middle-range hybrid HISS; or plain r²SCAN, whose gap is too narrow. The cell has 156 sites, on r²SCAN's lattice, with one mean-value k-point and smooth cutoffs centred on 510 eV (HSE06 and HISS) and 570 eV (DD-r²SCAN and r²SCAN). Each charge's start came from a search of many sites, shapes and spins in r²SCAN and HSE06, on an earlier build. HSE06 relaxed those starts. To find two states that a downhill path joins, one charge's structure is then given the other charge and relaxed. Each method relaxed both states at those spins, and followed each along the line through the minima, with closed shells kept unpolarised. Lower electronic states were searched for at both minima's structures, and not at the other points. The points take a looser SCF tolerance than the default, which moved a test's energy by under 0.2 meV. Where the carrier leaves its orbital on the defect, the difference of the two curves is extended as a straight line. Levels have Kumagai and Oba's correction (Phys. Rev. B 89, 195205), and count from that method's own band edges. The ions beyond the cell are added, as a second vibration that a point charge displaces, to the relaxation energies, Huang–Rhys factors, light, barriers and cross-sections. Cross-sections follow Alkauskas, Yan and Van de Walle (Phys. Rev. B 90, 075202), on each method's anharmonic curves. All take HSE06's electron–phonon coupling with the bands within 26 meV of the edge, uncorrected for the cell's charge, and a point charge's Sommerfeld factor at HSE06's harmonic mean mass. That analysis is by our own code. There is no spin–orbit coupling, dispersion term, vibrational entropy or narrowing of the gap by vibrations.", "lab_check": {"result": "This kind missed most of the marks that were set before it was compared with measurements. Only its levels passed. The figures are HSE06's, mostly for Si, Ge and GaN, and no gate oxide or silicon nitride was checked.", "levels": "Passed in HSE06 and DD-r²SCAN, and missed in the other two. 55 of 57 were found, and missed by 0.13 eV on average (10% of the gap), and by up to 0.67. DD-r²SCAN's missed by 0.13, HISS's by 0.18 and r²SCAN's by 0.28. Differences within a host missed by 0.14 eV, which is 90% of their mean size, though those over 0.2 eV had the right sign in 93% of pairs. The only three in oxides (Ga₂O₃ and ZnO) were all about 0.4 eV too shallow (34 to 71% of their depth). HSE06's gaps of GaN and AlN are 8% too narrow, and the other hybrids' 5 to 16% too wide. Oxides' gaps may be further off.", "relaxation_energies": "Missed. 20 were too large by 0.17 eV on average (53% of the measured mean), as an offset and not a factor, and the other hybrids' were larger still. In GaN about 0.07 eV of that comes from how the measured ones are defined. Changes within a host were good to 28%, and those over 0.1 eV had the right sign in 96% of pairs. Ten phonon energies were 37% too low, largely as they leave out the ions beyond the cell.", "light": "Missed. All 16 energies were too low, by 0.45 eV on average (17%; DD-r²SCAN's missed by 12% and HISS's by 11%) and by up to 1.3 in ZnO, though changes over 0.2 eV within a host all had the right sign. Ten widths in GaN were within 11% on average, but their order was unreliable.", "cross_sections": "Missed badly. 30 of 44 got a value. The 16 that release under three times their relaxation energy were off by a median factor of 10, and by up to 10⁵. The other 14 were off by a median factor of about 6,000, and by up to 10¹⁰ or more, nearly all too low, as were all 7 at attractive centres.", "barriers": "Missed. The cross-sections' own had a value for only 11, which missed by 0.02 eV on average, or as much as their size. Of the 16 classical barriers on the curves, 8 were under 0.1 eV, and the rest were 0.12 to 2.3 eV. So a high barrier or a small cross-section here doesn't show that the real capture is slow."}, "known_error": "A random sample, of 69 levels of 25 defects, was repeated in HSE06 in a cell about twice as large, at one k-point. In gaps over 2 eV the levels moved by 0.3% of the gap on average, the relaxation energies by 1.5% of their mean and the barriers by 5% of theirs. In narrower gaps those were 1.3%, 7% and 27%, the last mostly in a few cases. Cross-sections typically moved under twofold, but at worst by over 10⁵ (in Ge). By the later, fuller set of those repeats, about one in nine distances between the minima, and one in seven Huang–Rhys factors, moved by 10% or more. Searching 26 crossings in all coordinates changed their barriers by about 20% of their mean, and lowered 5 by over 0.1 eV. In a small cell, VASP's HSE06 repeated 172 sums of the two relaxation energies to 0.3% of their mean in the wider gaps, and to 0.5% in the narrower. In one more it ended in another electronic state, and was 55% higher. A barrier that rests on an extended curve is rough. Searching 61 defects again, with three times the random moves, found a lower state at 7 of their 183 stable charges (4%).", "definitions": "Q is the mass-weighted distance along the straight line from the higher charge's minimum (x = 0) to the lower's (x = 1). A charge's relaxation energy is its energy at the other's structure above its own minimum. Its phonon energy is from the cell's curvature along Q about that minimum, and its Huang–Rhys factor counts the phonons in its relaxation. A barrier on the curves is the least classical energy at which the two states meet, with the carrier at its band's edge. Tunnelling or a crossing off the line can make a real activation energy far lower, and a repulsive centre's field adds to it. Marcus's is (released − λ)²/4λ, for the mean relaxation energy λ, where the two are within twofold. A capture is inverted if it releases more than the final charge's relaxation energy. Light's energies are vertical ones, between the level and that band's edge. They're given where they lie in the gap and both charges keep the carrier on the defect, and don't show that it glows. A width is at half height, for a Gaussian. It takes one vibration along the line for all those in the cell, and so is narrower than they would give wherever soft and stiff ones both take part. A cross-section is for direct capture by many phonons alone, into one final structure, and is the coefficient over √(3kT/m), with the density-of-states mass. It leaves out capture through excited or hydrogen-like states, other vibrations, Auger capture and light, so a real one can be far larger. The carrier is taken to be in its band, though many oxides trap holes by themselves. A host's atom between the sites, with an empty site beside it, has sometimes just swung aside by about 1 Å, with its bonds whole. A small v is a vacancy.", "notes_with_values_in_HSE06_unless_they_name_another_method": ["Some of these results are doubtful; see the notes after them."], "band_gap_eV": {"HSE06": 3.21, "DD-r²SCAN": 3.69, "HISS": 4.06, "r²SCAN": 2.36}, "level_above_valence_band_eV": {"HSE06": 0.38, "DD-r²SCAN": 0.39, "HISS": 0.68, "r²SCAN": -0.34}, "distance_between_the_minima_u½Å": {"HSE06": 4.82, "DD-r²SCAN": 4.88, "HISS": 4.78, "r²SCAN": 4.95}, "longest_move_of_an_atom_Å": {"HSE06": 0.86, "DD-r²SCAN": 0.89, "HISS": 0.87, "r²SCAN": 0.91}, "part_of_each_relaxation_energy_from_ions_beyond_the_cell_eV": 0.14, "states": [{"charge": 2, "net_spin_μB": 0, "structure_in_HSE06": "One Si lies on a 4-fold site of Ga, with 4 N at 1.75 to 1.80 Å. One F lies 0.95 Å from a 4-fold site of N, with 1 N at 1.46 Å and 1 Ga at 1.96 Å. Those two atoms are 2.59 Å apart. Of the host's other atoms, these have drawn apart: Ga–N from 1.95 to 3.28 Å.", "relaxation_is_a_rough_one_from_an_extended_curve_in": "HSE06 and DD-r²SCAN", "relaxation_energy_eV": {"HSE06": 1.71, "DD-r²SCAN": 1.66, "HISS": 2.15, "r²SCAN": 0.84}, "phonon_energy_meV": {"HSE06": 32, "DD-r²SCAN": 31, "HISS": 36, "r²SCAN": 26}, "Huang_Rhys_factor": {"HSE06": 50.0, "DD-r²SCAN": 50.0, "HISS": 57.0, "r²SCAN": 28.0}}, {"charge": 1, "net_spin_μB": 1, "structure_in_HSE06": "One Si lies on a 4-fold site of Ga, with 4 N at 1.77 to 1.78 Å. One F lies between the sites, with 4 Ga at 1.86 to 2.39 Å and 1 N at 2.07 Å. Those two atoms are 2.48 Å apart. Of the host's other atoms, these have drawn apart: Ga–N from 1.95 to 3.14 Å.", "relaxation_is_a_rough_one_from_an_extended_curve_in": "HSE06, DD-r²SCAN, HISS and r²SCAN", "relaxation_energy_eV": {"HSE06": 3.42, "DD-r²SCAN": 3.49, "HISS": 3.88, "r²SCAN": 2.91}, "phonon_energy_meV": {"HSE06": 33, "DD-r²SCAN": 34, "HISS": 36, "r²SCAN": 32}, "Huang_Rhys_factor": {"HSE06": 99.0, "DD-r²SCAN": 100.0, "HISS": 110.0, "r²SCAN": 88.0}}], "electron_capture": {"reaction": "Si_Ga–F_i(+2) + e⁻ → Si_Ga–F_i(+1)", "centre": "attractive", "energy_released_eV": {"HSE06": 2.83, "DD-r²SCAN": 3.3, "HISS": 3.38, "r²SCAN": 2.7}, "barrier_rests_on_an_extended_curve_in": "HSE06, DD-r²SCAN, HISS and r²SCAN", "barrier_on_the_curves_eV": {"HSE06": 0.03, "DD-r²SCAN": 0.0, "HISS": 0.02, "r²SCAN": 0.0}, "Marcus's_barrier_eV": {"HISS": 0.01}, "no_cross_section": "No usable electron–phonon coupling was obtained."}, "hole_capture": {"reaction": "Si_Ga–F_i(+1) + h⁺ → Si_Ga–F_i(+2)", "centre": "repulsive", "energy_released_eV": {"HSE06": 0.38, "DD-r²SCAN": 0.39, "HISS": 0.68, "r²SCAN": -0.34}, "Marcus's_barrier_eV": {"HISS": 0.45}, "no_cross_section": "No usable electron–phonon coupling was obtained."}, "agreement_between_methods": {"the_level_lies": {"in the gap's lower half": "HSE06, DD-r²SCAN and HISS", "outside the gap": "r²SCAN"}, "the_lower_barrier_on_the_curves_is": {"the electron's": "HSE06, DD-r²SCAN, HISS and r²SCAN"}, "the_electron's_capture_is": {"not inverted": "HSE06, DD-r²SCAN, HISS and r²SCAN"}, "the_hole's_capture_is": {"not inverted": "HSE06, DD-r²SCAN, HISS and r²SCAN"}, "range_of_λ_among_the_hybrids_as_percent_of_its_mean": 17}, "atoms_in_HSE06": {"orbital_that_takes_the_carrier": "By Löwdin's projections at x = 0.5 and one k-point, which can make like atoms differ, it has 58% on N1 (mostly p) and 20% on F1 (mostly p), and 2% on the half of the atoms that is furthest from the defect.", "bonds_and_near_distances_that_change_most_Å_from_+2_to_+1": ["N1–F1 1.461 → 2.074", "N7–Ga1 2.404 → 2.710", "Ga1–Ga4 2.732 → 2.878", "Ga2–N1 2.134 → 2.026", "N1–Ga3 2.035 → 1.937", "Ga1–F1 1.956 → 1.859"], "columns": "atom | place at x = 0, in Å from the defect's middle | move to x = 1, in Å | moments at x = 0 and 1, in μB | Bader charges likewise", "nearest_atoms": ["Si1 | -0.23 0.99 0.80 | 0.00 -0.07 0.00 | 0.00 0.03 | 3.12 3.12", "F1 | 0.23 -0.99 -0.80 | 0.61 0.57 -0.19 | 0.00 0.10 | -0.53 -0.80", "N1 | -0.24 -0.79 0.57 | -0.09 -0.04 0.11 | 0.00 0.67 | -1.02 -1.46", "N2 | -0.23 0.91 2.55 | 0.01 0.03 0.02 | 0.00 0.04 | -1.92 -1.91", "N3 | 1.22 1.70 0.10 | 0.00 0.05 0.04 | 0.00 0.00 | -1.94 -1.90", "N4 | -1.67 1.71 0.09 | 0.01 -0.02 0.00 | 0.00 0.00 | -1.94 -1.93", "Ga1 | -0.23 -0.99 -2.70 | 0.07 0.02 0.24 | 0.00 0.00 | 1.74 1.76", "Ga2 | 1.52 -1.97 0.85 | -0.11 0.09 -0.10 | 0.00 0.01 | 1.71 1.73", "N5 | 1.43 -1.93 -2.72 | 0.01 -0.06 -0.03 | 0.00 0.00 | -1.66 -1.67", "Ga3 | -1.92 -1.93 0.76 | 0.00 0.00 -0.02 | 0.00 0.02 | 1.70 1.70", "N6 | -1.82 -1.90 2.68 | -0.02 -0.02 0.01 | 0.00 0.06 | -1.68 -1.67", "N7 | -0.23 -0.98 -5.10 | 0.01 0.00 -0.06 | 0.00 0.00 | -1.72 -1.71", "Ga4 | -1.91 -1.95 -4.63 | 0.06 0.03 0.05 | 0.00 0.00 | 1.68 1.68"]}, "curves_in_HSE06": {"columns": "x | Q in u½Å | the cell's energy in eV above its own minimum, of Si_Ga–F_i(+2) | of Si_Ga–F_i(+1). Brackets mark a point that the curve leaves out, as one charge's electrons are changing their state there or before it, and a dash one that wasn't obtained.", "points": ["-1.11 | -5.37 | 2.306 | (5.268)", "-0.76 | -3.68 | 1.286 | (4.262)", "-0.45 | -2.18 | 0.556 | (3.540)", "-0.22 | -1.05 | 0.142 | (3.132)", "0.00 | 0.00 | 0.000 | (2.986)", "0.12 | 0.60 | 0.047 | 2.556", "0.25 | 1.21 | 0.180 | 1.893", "0.38 | 1.81 | 0.380 | 1.302", "0.50 | 2.41 | 0.623 | 0.818", "0.62 | 3.02 | 0.881 | 0.451", "0.75 | 3.62 | 1.127 | 0.197", "0.88 | 4.22 | 1.335 | 0.049", "1.00 | 4.82 | (1.491) | 0.000", "1.21 | 5.84 | (1.710) | 0.138", "1.44 | 6.95 | (2.056) | 0.608", "1.66 | 8.02 | (2.674) | 1.422", "1.88 | 9.08 | (3.697) | 2.638"]}, "host_crystal": {"primitive_cell_Å": ["3.1839 0.0000 0.0000", "-1.5920 2.7574 0.0000", "0.0000 0.0000 5.1846"], "supercell_matrix": [[3, -1, 1], [-2, -3, 2], [1, -2, -2]], "nearest_image_Å": 12.6, "means_over_directions_in_r²SCAN": {"optical_permittivity": 5.43, "static_permittivity": 9.95, "mean_longitudinal_optical_phonon_meV": 91}, "masses_of_one_band_and_valley_in_HSE06": {"electron": {"density_of_states": 0.2, "harmonic_mean": 0.2}, "hole": {"density_of_states": 1.4, "harmonic_mean": 0.51}}}, "notes_on_the_results": {"notes_with_values_in_HSE06_unless_they_name_another_method": ["The search for starts, in HSE06 or r²SCAN, met a state well under its own lowest Si_Ga–F_i(+2), at this charge or another, in which the host had rearranged further or another defect had formed. That state wasn't taken as a start.", "At the other charge's structure Si_Ga–F_i(+2) has a lower electronic state than the one whose values are given: by 0.77 eV in HISS (net spin 2 μB) and 0.45 eV in r²SCAN (net spin 2 μB).", "Si_Ga–F_i(+1) is never the lowest charge (a negative U), by at least 0.10 eV: +2 and 0 are equal at 0.29 eV from the valence band's edge.", "In the search for starts this pair at +2 lay above its separated parts at every Fermi level, so there it isn't bound, and would last only while they can't move.", "In HSE06, DD-r²SCAN, HISS and r²SCAN an atom moves by over 0.6 Å, so one straight vibration describes the change only roughly.", "In r²SCAN the level lies outside the gap, so one of the two charges would give up its carrier to a band.", "In r²SCAN the relaxation energy of Si_Ga–F_i(+2) is from a calculated point that the curves leave out, where the carrier has partly spread. The extended curve passes above it, at 1.08 eV, since the spreading lowers that point and the extension can overshoot."]}, "run_times": ["HSE06 relaxation and search for lower electronic states in our DFT code, 3 runs (157 atoms): 23 to 39 s each on one H100.", "HSE06 in our DFT code: both charges' relaxations, the points of both curves, and the searches for lower electronic states (157 atoms): 274 s on one H100.", "HSE06 relaxation of the perfect supercell, and band edges in the primitive cell, in our DFT code (156 atoms): 16 s on one H200.", "DD-r²SCAN in our DFT code: both charges' relaxations, the points of both curves, and the searches for lower electronic states (157 atoms): 293 s on one H100.", "DD-r²SCAN relaxation of the perfect supercell, and band edges in the primitive cell, in our DFT code (156 atoms): 23 s on one H200.", "HISS in our DFT code: both charges' relaxations, the points of both curves, and the searches for lower electronic states (157 atoms): 353 s on one H100.", "HISS relaxation of the perfect supercell, and band edges in the primitive cell, in our DFT code (156 atoms): 27 s on one H200.", "r²SCAN in our DFT code: both charges' relaxations, the points of both curves, and the searches for lower electronic states (157 atoms): 1,399 s on 32 vCPUs (AMD EPYC 9755).", "r²SCAN relaxation of the perfect supercell, and band edges in the primitive cell, in our DFT code (156 atoms): 24 s on 32 vCPUs (AMD EPYC)."]}